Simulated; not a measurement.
{"formula": "PdGeTe3", "space_group": "C2/m", "property": "relaxed structure and formation energy", "method": {"name": "r²SCAN+rVV10", "program": "dft", "known_error": "On crystals of molecules or chains in our tests, it missed measured formation enthalpies by 0.07 eV per atom and volumes by 3% on average. Its competing phases and elements may have used any of our builds. Put on one zero, their energies agreed within 0.13 meV per atom in nine of ten, but about one magnetic run in fifty ended in another state."}, "notes": ["The values with spin–orbit coupling rest on a further run, with no atom moved. All the others leave it out.", "The hull is built from a list of measured and predicted phases of these elements, in the same method. Most of those were relaxed by a learned potential and then loosely by DFT, which in a few left the potential's cell as it was.", "In our tests the cohesive energies of 22 transition metals missed by 0.4 eV per atom on average, and a compound carries its elements' errors in proportion.", "A label such as Te1 counts that element's sites, in the structure's order.", "The formation energy is relative to fcc Pd (ferromagnetic in r²SCAN+rVV10, unlike the real metal; the moments lower that metal by about 10 meV per Pd atom), diamond Ge and trigonal Te.", "Our list of phases has no other structure of this formula, so none was compared.", "Without spin–orbit coupling, a narrow gap in r²SCAN+rVV10 of a compound of Sb, Te, Hg or Tl can be too wide as well as too narrow."], "caution": "Some of these results are doubtful; see the notes after them.", "values": {"formation_energy_eV_per_atom": -0.155, "energy_above_hull_meV_per_atom": 82, "cohesive_energy_eV_per_atom": 3.36, "band_gap_eV": 0.28, "gap_is_direct": false, "least_direct_gap_eV": 0.3, "density_g_per_cm3": 6.18, "volume_Å3_per_atom": 30.19, "magnetic_order": "none", "formation_energy_with_spin_orbit_eV_per_atom": -0.149, "band_gap_with_spin_orbit_eV": 0.32, "least_direct_gap_with_spin_orbit_eV": 0.37, "dimensions_of_bonding": 1, "is_polar": false, "nearest_neighbours_Å": {"Ge–Te": 2.59, "Pd–Te": 2.62}, "neighbours": {"Pd": "5 Te (2 at 2.62, 2 at 2.64 and 1 at 3.43 Å) [PdTe₄ square, angles 82 to 98°]", "Ge": "4 Te (2 at 2.59 and 2 at 2.61 Å) [GeTe₄ tetrahedron, angles 99 to 120°]", "Te1": "2 Ge at 2.59 Å (99° apart)", "Te2": "1 Ge at 2.61 Å and 3 Pd (2 at 2.64 and 1 at 3.43 Å)", "Te3": "1 Ge at 2.61 Å and 2 Pd at 2.62 Å"}, "shortest_distances_of_other_pairs_Å": {"Pd–Pd": 3.94, "Ge–Ge": 3.94}, "lowest_mixture_of_other_formulas": [{"formula": "PdTe2", "space_group": "P-3m1", "share_of_atoms": 0.6, "formation_energy_eV_per_atom": -0.349, "structure_is_from": "the Materials Project"}, {"formula": "GeTe", "space_group": "R-3m", "share_of_atoms": 0.4, "formation_energy_eV_per_atom": -0.069, "structure_is_from": "Alexandria"}], "energy_above_that_mixture_meV_per_atom": 82}, "structure": {"cell": {"a": 15.896, "b": 3.938, "c": 9.959, "beta": 104.41}, "sites": [["Pd", "4i", 0.1203, 0, 0.4692], ["Ge", "4i", 0.4112, 0, 0.1941], ["Te", "4i", 0.1322, 0, 0.979], ["Te", "4i", 0.3097, 0, 0.3639], ["Te", "4i", 0.4207, 0, 0.7083]], "relaxed_in": "r²SCAN+rVV10", "before_relaxation": {"source": "a calculated one from the Open Quantum Materials Database", "space_group": "C2/m", "cell": {"a": 16.341, "b": 4.001, "c": 10.094, "beta": 106.03}, "sites": [["Pd", "4i", 0.1203, 0, 0.4691], ["Ge", "4i", 0.4137, 0, 0.1906], ["Te", "4i", 0.132, 0, 0.9839], ["Te", "4i", 0.3145, 0, 0.3608], ["Te", "4i", 0.4177, 0, 0.7091]]}}, "notes_on_the_results": {"notes": ["DFT reaches this structure both by itself and after a learned potential has taken the relaxation's first steps. No distortion of lower symmetry was looked for, except any that an order of spins or orbitals brings, so the crystal may be unstable against one.", "With a gap as narrow as this crystal's, r²SCAN+rVV10 can put the wrong valley lowest, as it does in Ge.", "Through its 5 Te, Pd shares edges with 4 Pd, and corners with 5 Ge. Through its 4 Te, Ge shares corners with 5 Pd and 2 Ge (Ge–Te–Ge 99°).", "The strongest bonds, judged by their lengths, form chains, and the shortest contact between those is Pd–Te at 3.43 Å.", "No moments survive from a start with parallel spins.", "The band gap is indirect, from a point near k = (0.15, 0, 0.39) to a point near k = (0.15, 0, 0.48). At their nearest, the two edges' k-points lie 0.05 Å⁻¹ apart. The least direct gap lies at a point near k = (0.14, 0, 0.45). Here k is in the reciprocal axes of the conventional cell.", "Spin–orbit coupling changes the gap by at most a third, and on average narrows the direct gaps by under a third of the least one, so the bands are taken not to be inverted by it."]}, "run_times": {"relaxation_and_ground_state": ["The learned potential PET-MAD, first guess at the structure, which DFT may not use (10 atoms): 22 s on 4 vCPUs (AMD EPYC).", "r²SCAN+rVV10 single point, 3 runs (10 atoms): from 18 s (60 k-points) to 23 s (36 k-points, spin-polarised) on 4 vCPUs (Intel Xeon), summing to 63 s.", "r²SCAN+rVV10 single point, 2 runs (10 atoms, 192 k-points): 7 s each on 16 vCPUs (AMD EPYC).", "r²SCAN+rVV10 relaxation, 4 runs (10 atoms): from 6 s (120 k-points, 2 steps) to 18 s (36 k-points, 8 steps) on 16 vCPUs, summing to 48 s.", "r²SCAN+rVV10 single point with band energies, 2 runs (10 atoms, 96 k-points): 13 s (bands at 141 k-points) and 13 s (bands at 30 k-points) on 16 vCPUs.", "r²SCAN+rVV10 single point with band energies (10 atoms, 96 k-points, bands at 6 k-points): 27 s on 4 vCPUs (Intel Xeon).", "r²SCAN+rVV10+SOC single point with band energies, 2 runs (10 atoms, 60 k-points): 19 s (with a search for the band edges over many further k-points) and 20 s (bands at 14 k-points) on 16 vCPUs.", "Together these used 41 vCPU-minutes."]}}